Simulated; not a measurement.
{"formula": "Y3Al5O12", "space_group": "Ia-3d", "property": "the optical frequencies, with the atoms that move in each", "method": {"name": "lattice dynamics at Γ, starting from the crystal as relaxed in r²SCAN+D3", "program": "our DFT code", "run_in": "r²SCAN+D3", "as_run": ["Our DFT code calculated the vibrations at Γ by perturbation theory in r²SCAN+D3, for the relaxed crystal."], "in_general": "The harmonic frequencies at the zone centre of the primitive cell are calculated in the ground state's own method and magnetic order, for a metal or an insulator. They leave out the longitudinal shift, anharmonicity and the rest of the zone, so they can't show that a crystal is stable. Against 15 or more crystals' measurements, r²SCAN's and HSE06's highest frequency was typically 2 or 3% off, more if soft. Our DFT code gives the force constants, or VASP the forces on displaced atoms, from which our own scripts take them. The scripts impose the crystal's symmetry and the acoustic sum rule, and find the modes."}, "notes": ["Our DFT code calculated the vibrations at Γ by perturbation theory in r²SCAN+D3, for the relaxed crystal."], "values": {"lowest_optical_vibration_at_Γ_in_cm⁻¹": 122, "highest_vibration_at_Γ_without_the_longitudinal_shift_in_cm⁻¹": 876}, "structure": {"cell": {"a": 11.976}, "sites": [["Y", "24c", 0.125, 0, 0.25], ["Al", "16a", 0, 0, 0], ["Al", "24d", 0.375, 0, 0.25], ["O", "96h", 0.0308, 0.0506, 0.6489]], "relaxed_in": "r²SCAN+D3", "starting_structure": "a measured one from the Crystallography Open Database"}, "notes_on_the_results": {"notes": ["Optical vibrations at Γ in cm⁻¹, each with the element that has the largest share of its kinetic energy: 122 (×3, 82% Y), 134 (×3, 88% Y), 143 (×3, 94% Y), 144 (×3, 92% Y), 150 (×3, 91% Y), 162 (×2, 68% Y), 163 (×3, 65% Y), 169 (50% Y), 176 (76% Y), 178 (×3, 38% Al), 188 (×3, 70% Y), 219 (×3, 77% Y), 219 (×2, 63% Y), 221 (×3, 38% Al), 222 (×3, 46% Y), 225 (×3, 45% Al), 244 (×3, 50% O), 261 (×2, 39% Al), 262 (×3, 62% O), 263 (×3, 42% Y), 264 (60% O), 281 (×3, 66% Al), 286 (×3, 49% O), 293 (×3, 62% O), 296 (×3, 81% O), 306 (×3, 92% O), 313 (×3, 73% O), 316 (×2, 100% O), 320 (55% O), 330 (×3, 47% Al), 334 (×3, 55% O), 336 (85% O), 340 (×2, 55% Al), 341 (×2, 74% O), 358 (×3, 66% O), 368 (×3, 85% O), 370 (×2, 88% O), 372 (×3, 54% O), 373 (100% O), 375 (×3, 68% O), 382 (×3, 77% O), 390 (×3, 93% O), 390 (×3, 76% O), 394 (86% O), 396 (×3, 62% O), 403 (×2, 83% O), 404 (54% Al), 409 (×3, 93% O), 415 (×3, 81% O), 430 (63% O), 439 (×3, 54% O), 440 (×3, 64% O), 440 (×2, 59% O), 441 (×3, 70% O), 448 (×2, 58% O), 449 (68% O), 452 (×3, 92% O), 458 (×3, 71% Al), 474 (×3, 70% O), 474 (82% Al), 475 (×3, 93% O), 477 (×3, 66% Al), 515 (×3, 90% O), 517 (×3, 55% Al), 519 (69% O), 523 (×2, 87% O), 529 (×2, 82% O), 537 (×2, 84% O), 540 (×3, 93% O), 547 (×3, 96% O), 563 (100% O), 569 (×3, 62% O), 573 (×3, 71% O), 584 (×3, 72% O), 601 (×3, 83% O), 617 (×2, 76% O), 652 (72% O), 694 (×3, 66% O), 707 (×3, 66% O), 707 (×3, 65% O), 711 (×3, 73% O), 720 (×2, 100% O), 734 (×3, 60% O), 735 (×3, 92% O), 736 (×3, 65% O), 761 (×3, 69% O), 762 (×2, 78% O), 766 (99% O), 768 (×2, 65% O), 770 (×2, 54% O), 791 (100% O), 792 (×3, 82% O), 799 (×3, 65% O), 802 (×3, 78% O), 855 (68% O), 868 (×3, 67% O), 876 (59% O). In a polar crystal these are the transverse frequencies.", "Each element's frequency in cm⁻¹, if one of its atoms moved in every primitive cell, all in step, with the other atoms held, as a root mean square over sites and directions: Y 220, Al 497 and O 523. The root mean square of all the frequencies at Γ, with the three acoustic ones as zero, is 483 cm⁻¹."]}, "run_times": {"this_calculation": ["Our DFT code, r²SCAN+D3 DFPT Γ-point phonons with their ground state (80 atoms, 3×3×3 k-mesh): 2.1 min on 16 vCPUs (AMD EPYC)."]}}